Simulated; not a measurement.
{"formula": "RhAu2Zn6", "space_group": "C2/m", "property": "electric field gradients and quadrupole couplings", "method": {"name": "r²SCAN", "program": "dft", "known_error": "These runs use's own PAW data, which differ from the ground state's."}, "notes": ["The gradients are for atoms at rest. Vzz is the tensor's principal value of largest size. A coupling is the size of eQVzz/h, for the isotope's tabulated quadrupole moment Q (Stone, IAEA, INDC(NDS)-0833, 2021). A site's number counts its element's sites in the structure's order.", "Spin–orbit coupling is left out, which can move the gradients at and beside Au. In our tests it moved some heavy elements' by next to nothing, and Bi's in Bi₂Se₃ by over half."], "caution": "Some of these results are doubtful; see the notes after them.", "structure": {"cell": {"a": 9.022, "b": 3.819, "c": 8.232, "beta": 112.97}, "sites": [["Rh", "2a", 0, 0, 0], ["Au", "4i", 0.3268, 0, 0.4231], ["Zn", "4i", 0, 0, 0.672], ["Zn", "4i", 0.3315, 0, 0.099], ["Zn", "4i", 0.3464, 0, 0.7886]], "relaxed_in": "r²SCAN", "starting_structure": "a calculated one from the Alexandria database"}, "values": {"sites": {"Rh": {"Vzz_1e21_V_per_m2": -3.6, "asymmetry": 0.14}, "Au": {"Vzz_1e21_V_per_m2": -8.98, "asymmetry": 0.25, "Vzz_axis": "at 80° to its shortest bond (to Zn)", "isotope": "197Au", "quadrupole_coupling_size_MHz": 119, "highest_NQR_line_MHz": 60.0}, "Zn1": {"Vzz_1e21_V_per_m2": -2.37, "asymmetry": 0.17, "isotope": "67Zn", "quadrupole_coupling_size_MHz": 6.99, "highest_NQR_line_MHz": 2.09}, "Zn2": {"Vzz_1e21_V_per_m2": -3.54, "asymmetry": 0.63, "isotope": "67Zn", "quadrupole_coupling_size_MHz": 10.5, "highest_NQR_line_MHz": 2.94}, "Zn3": {"Vzz_1e21_V_per_m2": 5.28, "asymmetry": 0.18, "isotope": "67Zn", "quadrupole_coupling_size_MHz": 15.6, "highest_NQR_line_MHz": 4.64}}}, "ground_state": {"method": "r²SCAN", "program": "dft", "energy_above_hull_meV_per_atom": 6, "magnetic_order": "none"}, "notes_on_the_results": {"notes": ["By Löwdin's projections in the DFT code, Au's d orbitals hold 9.77 electrons, and dxy + dx²−y² − (dxz + dyz)/2 − dz² is 0.00, with z along the axis of Vzz. These counts move charge from anions to cations, so they compare only between sites with like neighbours, and to about 0.03 electron. A positive imbalance makes Vzz more positive, but uneven p orbitals, which aren't counted, often outweigh it.", "The gradient at Au is less sure than the known error says. Those of linear gold(I) were 11 to 38% too small, and those of square-planar gold(III) up to 1.9 mm/s off, most of all where the measured one is near zero.", "At Rh, Zn1, Zn2 and Zn3, a coarser mesh of k-points may change the gradient by up to a quarter, or by 0.04 × 10²¹ V/m² where it is small."]}, "run_times": {"this_property": ["r²SCAN single point with electric field gradients (9 atoms, 3,267 k-points): 35 s on 16 vCPUs (Intel Xeon).", "r²SCAN single point with electric field gradients on a coarser k-mesh as a check (9 atoms, 1,512 k-points): 2.1 min on 4 vCPUs (Intel Xeon).", "r²SCAN single point (9 atoms, 800 k-points): 19 s on 16 vCPUs (AMD EPYC).", "Together these used 23 vCPU-minutes."]}}